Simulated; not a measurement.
{"formula": "Cu3CoS4", "space_group": "P-43m", "property": "electric field gradients and quadrupole couplings", "method": {"name": "r²SCAN", "program": "dft", "known_error": "In our tests on 74 crystals, none a known magnet or with a U, 83 quadrupole couplings lay typically 10% from the measured ones, but small ones can be far off, and in four salts with nearly degenerate d orbitals Fe's Mössbauer splittings were mostly 1.6 to 3 times too large."}, "notes": ["The gradients are for atoms at rest. Vzz is the tensor's principal value of largest size. A coupling is the size of eQVzz/h, for the isotope's tabulated quadrupole moment Q (Stone, IAEA, INDC(NDS)-0833, 2021).", "The remaining notes are on the crystal's structure and ground state.", "Without a U, r²SCAN can turn an insulating sulfide or selenide with moments into a metal, as r²SCAN did GaV₄S₈ in our tests, though most such metals had no gap in HSE06 either.", "r²SCAN can give a metal moments that are too large, or that the real one lacks, and can choose the wrong order."], "caution": "Some of these results are doubtful; see the notes after them.", "structure": {"cell": {"a": 5.277}, "sites": [["Cu", "3c", 0, 0.5, 0.5], ["Co", "1b", 0.5, 0.5, 0.5], ["S", "4e", 0.2549, 0.2549, 0.2549]], "relaxed_in": "r²SCAN", "starting_structure": "a calculated one from the Alexandria database"}, "values": {"sites": {"Cu": {"Vzz_1e21_V_per_m2": -1.91, "asymmetry": 0.0, "Vzz_axis": "along ⟨100⟩", "isotope": "63Cu", "quadrupole_coupling_size_MHz": 10.1, "highest_NQR_line_MHz": 5.07}, "Co": {"Vzz_1e21_V_per_m2": 0.11, "asymmetry": 0.0, "isotope": "59Co", "quadrupole_coupling_size_MHz": 1.14, "highest_NQR_line_MHz": 0.244}, "S": {"Vzz_1e21_V_per_m2": 2.01, "asymmetry": 0.79, "isotope": "33S", "quadrupole_coupling_size_MHz": 3.38, "highest_NQR_line_MHz": 1.86}}}, "ground_state": {"method": "r²SCAN", "program": "dft", "energy_above_hull_meV_per_atom": 107, "magnetic_order": "antiferromagnetic"}, "notes_on_the_results": {"notes": ["Among the atoms of Cu, Vzz lies along 3 different directions.", "By Löwdin's projections, Cu's d orbitals hold 9.62 electrons, and dxy + dx²−y² − (dxz + dyz)/2 − dz² is −0.01, with z along the axis of Vzz. These counts move charge from anions to cations, so they compare only between sites with like neighbours, and to about 0.03 electron. A positive imbalance makes Vzz more positive, but uneven p orbitals, which aren't counted, often outweigh it.", "At Co and S, a coarser mesh of k-points may change the gradient by up to a quarter, or by 0.04 × 10²¹ V/m² where it is small.", "The gradients are those of the magnetic state, whose order, uneven filling of the orbitals or slight distortion can give a site a gradient or an asymmetry that the structure's symmetry forbids. Where it makes a site's atoms differ, the largest is given. Vzz runs from −1.91 to −1.25 at Cu. An NQR line leaves out the hyperfine field of that order, which would split it.", "The remaining notes are on the crystal's structure and ground state.", "Another structure of this formula, one built by analogy in space group I-42m, lies 69 meV per atom below the crystal.", "The Co ions lie on a symmetry axis and, by a rough count from the net moment, may have their d level partly filled, and no run started from a Jahn–Teller distortion that alternates from ion to ion. So r²SCAN could have missed a gap that needs such a distortion, or an order of the orbitals or charges.", "In its magnetic order, a distortion strains the crystal by up to 2.0%, which is averaged out in the structure that is given."]}, "run_times": {"this_property": ["r²SCAN single point with electric field gradients, 2 runs (16 atoms, spin-polarised): 51 s (294 k-points) and 1.7 min (648 k-points) on 16 vCPUs (Intel Xeon).", "r²SCAN single point (16 atoms, 294 k-points, spin-polarised): 42 s on 16 vCPUs (Intel Xeon).", "Together these used 53 vCPU-minutes."]}}